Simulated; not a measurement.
{"formula": "SrHf(AsO4)2", "space_group": "C2/m", "property": "surface energy and band edges", "of": {"face": "(0 0 1)", "termination": "half a plane of Sr, with O at 0.56 Å beneath it as cut"}, "method": {"name": "r²SCAN on a slab, with HSE06 for the band edges that are marked so", "program": "dft", "known_error": "In our tests on ten faces, ionisation energies were on average 0.4 eV off in HSE06 and 0.8 in r²SCAN, and up to 1.1 and 1.7 too low (MgO), and seven faces' affinities 0.3 and 0.4 eV off on average, and up to 0.9 and 1.2; the surface energy is untested."}, "notes": ["The band edges are the crystal's own, and leave out the face's states in the gap.", "The cut leaves half of one plane on each side, and a face that ends in a whole plane can have very different values.", "The cut breaks 12.7 Sr–O (2.56 to 2.64 Å) bonds per nm², for the two new faces together.", "The slab is bare and stoichiometric. A learned potential (PET-OMat) chose its cut and starting positions, from which r²SCAN relaxed it, with its middle held. A reconstruction may have been missed.", "The values leave out spin–orbit coupling.", "The remaining notes are on the crystal's structure and ground state.", "The gap in r²SCAN is typically 20 to 30% too narrow, by our tests."], "caution": "Some of these results are doubtful; see the notes after them.", "values": {"surface_energy_J_per_m2": 0.68, "ionisation_energy_eV": 5.34, "electron_affinity_eV": 0.71, "ionisation_energy_hse06_eV": 6.18, "electron_affinity_hse06_eV": 0.32, "gap_at_face_eV": 4.34, "empty_surface_states_below_conduction_bottom_eV": 0.29, "tensile_surface_stress_averaged_over_directions_N_per_m": -0.6, "outer_atoms_move_out_from_slab_middle_A": {"Sr": -0.38}}, "structure": {"cell": {"a": 8.433, "b": 5.583, "c": 7.578, "beta": 92.24}, "sites": [["Sr", "2a", 0, 0, 0], ["Hf", "2c", 0, 0, 0.5], ["As", "4i", 0.3667, 0, 0.7268], ["O", "4i", 0.2374, 0, 0.5525], ["O", "4i", 0.2939, 0, 0.9258], ["O", "8j", 0.0193, 0.2503, 0.296]], "relaxed_in": "r²SCAN", "starting_structure": "a calculated one, made by putting other elements into a structure from the Materials Project or the Crystallography Open Database and relaxing it with the learned potential PET-OMat", "slab": {"atoms": 72, "thickness_A": 22.7, "surface_cell": {"a": 5.06, "b": 9.38, "gamma": 83.2}}}, "ground_state": {"method": "r²SCAN", "program": "dft", "energy_above_hull_meV_per_atom": 7, "magnetic_order": "none"}, "notes_on_the_results": {"notes": ["The lowest of the face's empty states lies only 1.00 eV under the vacuum level, and so may reach well outside the face."]}, "run_times": {"this_property": ["The learned potential PET-OMat, first guess at the structure, which DFT may not use (12 atoms): 16 s on 4 vCPUs (AMD EPYC).", "The learned potential PET-OMat, screening and relaxations of candidate slabs, 3 runs (at most 128 atoms): from 2.7 min (1 face) to 16 min (13 faces) on 16 vCPUs, summing to 22 min.", "r²SCAN relaxation in a fixed cell, 5 runs (cell with vacuum): from 26 s (48 atoms, 6 k-points, 8 steps) to 66 s (72 atoms, 8 k-points, 6 steps) on 16 vCPUs (AMD EPYC), summing to 3.6 min.", "r²SCAN relaxation in a fixed cell (48 atoms, 8 k-points, cell with vacuum, 6 steps): 2.6 min on 4 vCPUs (Intel Xeon Platinum 8375C).", "r²SCAN single point, 5 runs: from 12 s (12 atoms, 72 k-points) to 72 s (48 atoms, 12 k-points, cell with vacuum) on 4 vCPUs, summing to 3.1 min.", "r²SCAN single point, 7 runs (cell with vacuum): from 15 s (48 atoms, 6 k-points) to 38 s (72 atoms, 8 k-points) on 16 vCPUs (AMD EPYC), summing to 2.9 min.", "r²SCAN single point with band energies, 3 runs (72 atoms, cell with vacuum): from 71 s (12 k-points, bands at 22 k-points) to 86 s (8 k-points, bands at 18 k-points) on 16 vCPUs (AMD EPYC), summing to 4.0 min.", "r²SCAN single point with band energies, 2 runs (12 atoms, bands at 1 k-point): 9 s (36 k-points) and 10 s (48 k-points) on 4 vCPUs (AMD EPYC).", "HSE06 single point with band energies (12 atoms, 36 k-points, bands at 2 k-points): 12 s on 16 vCPUs (AMD EPYC).", "HSE06 single point, 3 runs (48 atoms, 6 k-points, cell with vacuum): 64 s to 2.1 min each on 16 vCPUs (AMD EPYC), summing to 4.9 min.", "Together these used 10 vCPU-hours.", "These runs were for 3 cuts of its faces together."]}}